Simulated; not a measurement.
{"material": "amorphous SiO₂/largely crystalline HfO₂ with an oxide layer of 75% Sc and 25% In", "family": "dipole layers between amorphous silica and largely crystalline hafnia", "design": {"dopant": "Sc", "codopant": "In", "share": 25}, "added_cations_1e14_per_cm2": {"In": 1.81, "Sc": 5.44}, "method": "Learned potentials made this structure. NEP89 quenched the two films, and PET-MAD relaxed them, and then, with every mass set to 25 u, melted the middle of the stack at 5000 K, held it at 3200 K for 4.5 ps, cooled it to 1400 K in 9 ps and then to 100 K, and relaxed it. r²SCAN at 500 eV (PAW, Γ point, dipole correction) then relaxed it for up to 12 steps, towards 0.12 eV/Å. Atoms tagged 0 stayed where the potentials put them, and those tagged 2 moved as one body. The undoped stacks' and crystalline oxides' values were calculated beforehand in the DFT code, with the same PAW files. A threshold shift is the vacuum step of a blank, which is the same stack with a layer of HfO₂, less this stack's.", "check_against_measurements": "This method missed its check: for six elements, differences between mean shifts were 0.32 V off, where 0.25 was allowed and predicting no change gives 0.44. That supports a large change's direction, and not its size. The other quantities are unchecked. No measured shift was compared for In. Measured with Sc alone, in other stacks: −0.05 V for a whole film of its oxide, with fixed charge taken out (Adachi et al., ECS Transactions 11(4), 157, 2007).", "limits": "There is no silicon channel, gate metal or fixed charge, and the layer was put at the interface by hand. The potentials have no explicit long-range electrostatics. PET-MAD's energies favour large dipoles more than r²SCAN's do, so it probably exaggerates differences between layers. The slab's free faces can set its gap. The melt's height is fixed by an assumed volume for each oxide, which the added thickness mostly repeats.", "note": "This is one small glass. Its step scatters from glass to glass by 0.6 to 1.2 V, depending on the layer, so only the mean of many is a prediction. A state's shares are as the DFT code divides it among the atoms, and another division would give other shares.", "zero_of_the_shifts": "The blank only adds HfO₂ to HfO₂, which should shift nothing, yet its vacuum step lies 0.26 ± 0.05 V from that of the stack with no layer, for an unknown cause. So the zero of these shifts is unsure by about that much, and those from the blank were mostly more negative than the measured ones. This layer's mean shift is negative from the blank and positive from the stack with no layer, so the calculation doesn't show which way it moves a threshold.", "threshold_shift_of_all_cells_V": {"mean": -0.006, "standard_error": 0.071, "cells": 124, "mean_from_the_stack_with_no_layer": 0.261}, "r2SCAN": {"vacuum_step_hafnia_less_silica_eV": -1.583, "slab_gap_eV": 3.896, "highest_filled_state_shares": {"O": 0.95, "Si": 0.0, "Hf": 0.05, "In": 0.0, "Sc": 0.0}, "lowest_empty_state_shares": {"O": 0.52, "Si": 0.06, "Hf": 0.0, "In": 0.37, "Sc": 0.05}, "threshold_shift_V": 0.083, "largest_force_left_eV_per_angstrom": 0.086, "dopants": {"In": {"effective_coordination_number": 4.3, "oxygen_bond_angstrom": 2.113, "share_of_its_oxygens_on_Si": 0.89, "share_of_its_oxygens_on_Hf": 0.0}, "Sc": {"effective_coordination_number": 4.64, "oxygen_bond_angstrom": 2.056, "share_of_its_oxygens_on_Si": 0.54, "share_of_its_oxygens_on_Hf": 0.54}}, "Si_O_Si_bridges": 39, "oxygens_on_one_Si": 18, "O_O_bonds": 0}, "structure_from_the_learned_potentials": {"cell_angstrom": [10.5, 10.5, 29.0], "elements": "O Si O O O O Si O O O Si O O O Si O O Si O Si O Si O O O Si O Si Si O Si Si O O O O Si O O O O O Si O O O O O Si Si Si Si O O O O O O O O Si O O Si Si Si O O Si O Si O O Hf O Hf Hf Hf Hf O Hf O Hf Hf O O Hf O Hf O Hf O Hf O O Hf O O O Hf O Hf O O O O O O O O O O Hf O O O O O O O O O O O Hf Hf Hf O Hf O O Hf O O O O Hf O Hf O Hf O O O O O O In In O O O Sc O Sc O Sc Sc Sc O Sc O O O", "tags": "01010000100110100100010101110100001000111101111011010101101111101001001111221122122112121211222211111221222112212122211112221221111212111222212111111111111111111111", "positions_angstrom": [[2.121, 7.28, 5.322], [6.137, 8.176, 10.005], [10.264, 1.556, 8.057], [5.096, 3.076, 12.868], [2.691, 8.242, 7.811], [8.355, 8.876, 6.876], [4.831, 10.38, 6.206], [0.05, 10.174, 6.096], [2.608, 1.664, 17.916], [6.27, 8.581, 8.444], [0.687, 0.964, 6.833], [4.796, 7.271, 10.377], [1.581, 2.834, 9.91], [10.127, 7.461, 5.693], [0.882, 6.746, 11.24], [0.096, 8.623, 8.109], [5.405, 4.219, 6.472], [4.728, 5.657, 10.164], [1.073, 3.748, 7.662], [0.381, 2.865, 8.816], [3.674, 9.359, 5.627], [8.987, 3.634, 11.306], [3.021, 3.514, 5.799], [1.533, 8.843, 14.334], [0.8, 4.905, 5.338], [6.272, 4.082, 12.416], [7.903, 1.886, 19.739], [4.137, 2.328, 13.92], [0.868, 6.426, 5.906], [5.73, 5.034, 11.253], [1.425, 3.586, 6.086], [3.498, 0.993, 8.428], [4.831, 1.484, 5.732], [4.603, 10.494, 7.798], [7.458, 3.116, 11.828], [6.742, 6.724, 6.715], [9.913, 8.779, 6.647], [4.023, 2.496, 8.03], [3.392, 0.687, 10.007], [2.355, 3.457, 12.305], [7.669, 7.452, 12.755], [8.667, 5.228, 11.481], [6.857, 8.356, 6.958], [3.307, 4.924, 10.284], [10.479, 2.919, 15.001], [9.562, 3.329, 9.788], [5.917, 9.34, 11.158], [1.055, 6.288, 7.524], [6.465, 5.797, 15.14], [8.417, 6.839, 11.489], [1.317, 7.613, 8.414], [2.585, 7.79, 13.696], [0.813, 2.128, 5.684], [9.931, 7.419, 11.377], [2.126, 0.716, 7.576], [1.795, 7.009, 12.515], [9.36, 7.057, 17.78], [6.137, 9.443, 5.962], [9.819, 2.832, 12.464], [1.592, 7.443, 9.969], [5.958, 0.323, 15.422], [0.833, 5.149, 10.953], [6.164, 10.13, 13.993], [5.452, 5.758, 7.085], [0.347, 9.775, 14.946], [3.242, 7.932, 6.294], [4.287, 6.706, 6.478], [3.36, 1.07, 13.223], [4.372, 2.923, 6.487], [5.309, 5.519, 8.692], [2.06, 4.063, 10.875], [7.509, 7.319, 10.222], [4.334, 1.935, 19.768], [9.604, 8.363, 19.564], [2.647, 3.351, 21.657], [4.397, 4.765, 22.143], [4.495, 5.738, 18.431], [9.636, 3.026, 19.535], [4.397, 10.012, 22.156], [6.151, 5.877, 21.862], [6.268, 8.288, 19.53], [9.646, 3.347, 21.661], [0.897, 4.762, 22.143], [2.637, 8.27, 19.544], [9.619, 1.69, 17.916], [2.647, 0.625, 21.86], [8.167, 7.975, 16.389], [4.396, 8.638, 23.628], [0.868, 0.429, 18.2], [7.893, 3.39, 23.616], [4.191, 0.45, 18.213], [4.392, 4.48, 19.999], [9.648, 2.096, 23.245], [2.646, 8.599, 21.673], [4.394, 3.393, 23.614], [0.898, 10.011, 22.156], [2.595, 9.637, 18.142], [9.623, 9.67, 18.039], [0.822, 7.212, 19.575], [0.998, 5.708, 18.206], [0.895, 5.386, 16.169], [7.899, 4.763, 22.146], [0.897, 6.197, 23.674], [7.842, 9.769, 19.99], [4.398, 0.954, 23.673], [6.144, 3.353, 21.659], [6.145, 8.6, 21.673], [0.976, 4.498, 19.875], [7.929, 4.391, 20.062], [0.898, 0.953, 23.675], [0.9, 3.391, 23.614], [0.844, 9.716, 20.003], [2.647, 7.344, 23.252], [7.09, 9.102, 17.676], [7.903, 6.197, 23.676], [9.647, 0.62, 21.865], [6.149, 0.625, 21.862], [4.904, 10.214, 16.464], [6.087, 1.585, 17.971], [6.217, 4.205, 18.109], [0.87, 0.067, 16.228], [9.648, 5.875, 21.858], [9.645, 8.596, 21.671], [4.397, 6.198, 23.672], [6.138, 2.921, 19.656], [7.896, 10.01, 22.158], [6.148, 2.101, 23.243], [6.2, 6.781, 18.06], [2.628, 3.05, 19.474], [0.886, 1.961, 19.726], [7.947, 3.278, 15.412], [2.648, 2.101, 23.242], [4.442, 7.202, 19.836], [2.646, 5.877, 21.858], [7.915, 5.812, 16.01], [5.246, 1.844, 15.087], [7.992, 0.476, 18.184], [7.898, 0.952, 23.678], [9.649, 7.343, 23.252], [0.897, 8.638, 23.628], [6.149, 7.346, 23.254], [2.764, 6.825, 17.994], [7.892, 8.637, 23.63], [6.363, 7.435, 15.1], [7.938, 7.17, 19.93], [2.818, 4.394, 17.83], [4.612, 9.725, 19.814], [1.262, 2.216, 13.474], [4.048, 10.271, 11.666], [10.46, 0.47, 13.845], [5.238, 4.978, 15.891], [3.858, 8.595, 12.993], [8.952, 1.932, 14.276], [7.459, 0.741, 15.971], [9.609, 4.404, 15.972], [3.033, 3.168, 14.762], [6.308, 3.057, 16.423], [7.872, 5.666, 18.529], [6.015, 8.36, 13.233], [9.626, 4.432, 18.002], [2.828, 4.981, 15.652], [3.138, 6.653, 14.691], [9.49, 8.874, 15.258], [6.624, 5.053, 13.691]]}, "structure_after_r2SCAN": {"cell_angstrom": [10.5, 10.5, 29.0], "elements": "O Si O O O O Si O O O Si O O O Si O O Si O Si O Si O O O Si O Si Si O Si Si O O O O Si O O O O O Si O O O O O Si Si Si Si O O O O O O O O Si O O Si Si Si O O Si O Si O O Hf O Hf Hf Hf Hf O Hf O Hf Hf O O Hf O Hf O Hf O Hf O O Hf O O O Hf O Hf O O O O O O O O O O Hf O O O O O O O O O O O Hf Hf Hf O Hf O O Hf O O O O Hf O Hf O Hf O O O O O O In In O O O Sc O Sc O Sc Sc Sc O Sc O O O", "tags": "01010000100110100100010101110100001000111101111011010101101111101001001111221122122112121211222211111221222112212122211112221221111212111222212111111111111111111111", "positions_angstrom": [[2.121, 7.28, 5.322], [6.273, 8.147, 9.994], [10.264, 1.556, 8.057], [5.283, 2.973, 12.712], [2.691, 8.242, 7.811], [8.355, 8.876, 6.876], [4.831, 10.38, 6.206], [0.05, 10.174, 6.096], [3.232, 1.596, 17.697], [6.27, 8.581, 8.444], [0.687, 0.964, 6.833], [4.952, 7.249, 10.446], [1.611, 2.827, 9.89], [10.127, 7.461, 5.693], [0.995, 6.709, 11.234], [0.096, 8.623, 8.109], [5.405, 4.219, 6.472], [4.801, 5.649, 10.183], [1.073, 3.748, 7.662], [0.381, 2.865, 8.816], [3.674, 9.359, 5.627], [9.113, 3.611, 11.293], [3.021, 3.514, 5.799], [1.851, 8.697, 14.288], [0.8, 4.905, 5.338], [6.434, 4.021, 12.32], [8.505, 1.798, 19.555], [4.459, 2.245, 13.868], [0.868, 6.426, 5.906], [5.851, 4.989, 11.199], [1.425, 3.586, 6.086], [3.498, 0.993, 8.428], [4.831, 1.484, 5.732], [4.603, 10.494, 7.798], [7.6, 3.057, 11.729], [6.742, 6.724, 6.715], [9.913, 8.779, 6.647], [4.023, 2.496, 8.03], [3.407, 0.694, 10.006], [2.503, 3.458, 12.268], [7.752, 7.379, 12.686], [8.761, 5.198, 11.469], [6.857, 8.356, 6.958], [3.366, 4.95, 10.294], [10.872, 2.802, 14.92], [9.598, 3.349, 9.75], [6.111, 9.345, 11.098], [1.055, 6.288, 7.524], [6.816, 5.791, 15.024], [8.538, 6.804, 11.434], [1.317, 7.613, 8.414], [2.882, 7.717, 13.54], [0.813, 2.128, 5.684], [10.052, 7.382, 11.433], [2.126, 0.716, 7.576], [1.989, 6.916, 12.457], [9.814, 7.042, 17.535], [6.137, 9.443, 5.962], [9.984, 2.82, 12.418], [1.637, 7.432, 9.953], [6.42, 0.296, 15.189], [0.895, 5.117, 10.944], [6.47, 10.136, 13.74], [5.452, 5.758, 7.085], [0.719, 9.727, 14.806], [3.242, 7.932, 6.294], [4.287, 6.706, 6.478], [3.627, 1.009, 13.205], [4.372, 2.923, 6.487], [5.309, 5.519, 8.692], [2.132, 4.044, 10.849], [7.664, 7.298, 10.143], [4.944, 1.846, 19.564], [10.199, 8.28, 19.34], [3.276, 3.234, 21.437], [5.027, 4.648, 21.923], [5.104, 5.656, 18.173], [10.24, 2.958, 19.31], [5.026, 9.895, 21.936], [6.781, 5.76, 21.642], [6.864, 8.209, 19.331], [10.275, 3.23, 21.441], [1.526, 4.645, 21.923], [3.231, 8.182, 19.301], [10.19, 1.652, 17.702], [3.276, 0.508, 21.64], [8.537, 7.896, 16.205], [5.025, 8.521, 23.408], [1.468, 0.36, 17.984], [8.522, 3.272, 23.395], [4.788, 0.368, 18.023], [5.013, 4.388, 19.758], [10.277, 1.979, 23.024], [3.276, 8.482, 21.453], [5.023, 3.276, 23.393], [1.527, 9.893, 21.936], [3.189, 9.565, 17.912], [10.23, 9.648, 17.89], [1.409, 7.116, 19.298], [1.612, 5.586, 17.994], [1.426, 5.341, 15.96], [8.528, 4.646, 21.926], [1.526, 6.08, 23.453], [8.46, 9.686, 19.79], [5.027, 0.837, 23.453], [6.774, 3.235, 21.439], [6.774, 8.483, 21.453], [1.57, 4.394, 19.678], [8.554, 4.294, 19.854], [1.527, 0.836, 23.454], [1.529, 3.274, 23.393], [1.483, 9.6, 19.79], [3.277, 7.227, 23.032], [7.617, 9.105, 17.515], [8.532, 6.079, 23.456], [10.276, 0.502, 21.645], [6.778, 0.508, 21.642], [5.453, 10.132, 16.269], [6.688, 1.521, 17.76], [6.858, 4.143, 17.916], [1.351, 0.07, 16.008], [10.278, 5.758, 21.638], [10.275, 8.479, 21.451], [5.026, 6.081, 23.452], [6.743, 2.84, 19.447], [8.525, 9.893, 21.938], [6.777, 1.984, 23.023], [6.828, 6.733, 17.837], [3.235, 2.959, 19.264], [1.49, 1.87, 19.499], [8.395, 3.28, 15.26], [3.277, 1.984, 23.022], [5.043, 7.118, 19.581], [3.275, 5.76, 21.637], [8.346, 5.779, 15.728], [5.658, 1.813, 14.952], [8.591, 0.425, 18.012], [8.527, 0.834, 23.458], [10.278, 7.226, 23.032], [1.527, 8.521, 23.408], [6.778, 7.229, 23.034], [3.369, 6.746, 17.734], [8.522, 8.52, 23.409], [6.66, 7.415, 15.027], [8.534, 7.088, 19.749], [3.358, 4.321, 17.648], [5.206, 9.635, 19.614], [1.602, 2.083, 13.41], [4.274, 10.295, 11.561], [10.811, 0.375, 13.674], [5.622, 5.022, 15.904], [4.05, 8.614, 12.812], [9.296, 1.841, 14.182], [7.946, 0.71, 15.651], [10.11, 4.394, 15.741], [3.422, 3.134, 14.711], [6.792, 3.014, 16.251], [8.474, 5.601, 18.347], [6.133, 8.315, 13.176], [10.218, 4.402, 17.787], [3.352, 4.984, 15.475], [3.66, 6.611, 14.412], [9.85, 8.872, 15.141], [6.781, 4.943, 13.631]]}, "run_times": ["melt and quench of 2 cells with the learned potential PET-MAD, 64 runs (164 atoms): 2,433 to 5,319 s each on 4 vCPUs (AMD EPYC, Intel Xeon).", "r²SCAN relaxation, 126 runs (164 atoms): 102 to 1,076 s each on 16 vCPUs (AMD EPYC, Intel Xeon).", "HSE06 single point, 4 runs (164 atoms): 652 to 1,494 s each on 16 vCPUs (AMD EPYC, Intel Xeon)."]}